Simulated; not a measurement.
{"formula": "Li3N", "space_group": "P6/mmm", "property": "relaxed structure and formation energy", "method": {"name": "r²SCAN", "program": "dft", "known_error": "On compounds other than oxides and halides in our tests, it missed measured formation enthalpies by 0.06 eV per atom and volumes by 1.6% on average. Its competing phases and elements may have used any of our builds. Put on one zero, their energies agreed within 0.13 meV per atom in nine of ten, but about one magnetic run in fifty ended in another state."}, "notes": ["A learned potential took the relaxation's first steps, and DFT finished it. No distortion of lower symmetry was looked for, except any that an order of spins or orbitals brings, so the crystal may be unstable against one.", "The hull is built from a list of measured and predicted phases of these elements, in the same method. Most of those were relaxed by a learned potential and then loosely by DFT, which in a few left the potential's cell as it was.", "A label such as Li1 counts that element's sites, in the structure's order.", "The formation energy is relative to bcc Li and N₂ molecules.", "The gap in r²SCAN is typically 20 to 30% too narrow, by our tests."], "values": {"formation_energy_eV_per_atom": -0.446, "energy_above_hull_meV_per_atom": 0, "cohesive_energy_eV_per_atom": 2.83, "band_gap_eV": 1.48, "gap_is_direct": false, "least_direct_gap_eV": 1.69, "density_g_per_cm3": 1.33, "volume_Å3_per_atom": 10.88, "magnetic_order": "none", "dimensions_of_bonding": 3, "is_polar": false, "nearest_neighbours_Å": {"Li–N": 1.93, "Li–Li": 2.08}, "neighbours": {"Li1": "2 N at 1.93 Å (180° apart)", "Li2": "3 Li at 2.08 Å and 3 N at 2.08 Å", "N": "8 Li (2 at 1.93 and 6 at 2.08 Å) [NLi₈ hexagonal bipyramid]"}, "lowest_mixture_of_other_formulas": [{"formula": "LiN", "space_group": "Immm", "share_of_atoms": 0.5, "formation_energy_eV_per_atom": -0.388, "structure_is_from": "OQMD"}, {"formula": "Li", "share_of_atoms": 0.5}], "energy_above_that_mixture_meV_per_atom": -252}, "measured": ["Measured at an unlisted temperature: a = 3.677 Å and c = 3.880 Å (Cabana et al., Inorganic Chemistry, 2004; COD 4311893). The relaxed volume is 4.2% smaller.", "The measured enthalpy of formation is −0.43 eV per atom, by oxide melt drop solution calorimetry, taken here to be of the form with space group P6/mmm (McHale et al., Chemistry of Materials, 1997).", "The measured band gap is 2.18 eV, an indirect gap, at an unstated temperature, by photoluminescence and excitation spectroscopy, taken here to be of the form with space group P6/mmm (quoted by Mohn et al., Journal of Chemical Theory and Computation, 2026).", "The measured Debye temperature is 670 K, from the low-temperature heat capacity, on a single crystal (Fix et al., arXiv:1712.07953, 2017).", "The measured melting point is 1086 K (quoted by Seko et al., arXiv:1310.1546, 2013).", "The measured heat capacity is 18.8 J/(K·mol of atoms), at 298 K, by adiabatic calorimetry (quoted by Fix et al., arXiv:1712.07953, 2017).", "The measured elastic constants are C₁₁ = 114 GPa, C₃₃ = 118 GPa and C₄₄ = 17 GPa, from the measured phonon dispersion (quoted by Hossain et al., Journal of Scientific Research, 2009).", "A measured enthalpy of formation is usually for about 298 K, and from the elements in their standard states. It includes zero-point motion and the heat that the compound and its elements take up from 0 K, which a calculated formation energy leaves out.", "A measured gap includes the effects of vibrations and of spin–orbit coupling, which usually narrow it, and an optical one is lower again by the exciton's binding. Where the gap is indirect, a value that isn't said to be direct or indirect may be the lowest direct gap.", "Measured: band gap 2.2 eV (300 K).", "Measured: density 1.3 g/cm³.", "Measured: density 1.27 g/cm³ (hexagonal, 298 K).", "Measured: formation enthalpy -39.42 kcal/mol (298.15 K, weighted mean of two determinations, solution calorimetry).", "Measured: formation enthalpy -164.6 kJ/mol (298 K).", "Measured: volume 11.36 Å³/atom (diffraction)."], "structure": {"cell": {"a": 3.61, "c": 3.856}, "sites": [["Li", "1a", 0, 0, 0], ["Li", "2d", "1/3", "2/3", 0.5], ["N", "1b", 0, 0, 0.5]], "relaxed_in": "r²SCAN", "before_relaxation": {"source": "a measured one from the Crystallography Open Database", "space_group": "P6/mmm", "cell": {"a": 3.677, "c": 3.88}, "sites": [["Li", "1a", 0, 0, 0], ["Li", "2d", "1/3", "2/3", 0.5], ["N", "1b", 0, 0, 0.5]]}}, "notes_on_the_results": {"notes": ["Through its 2 N, Li1 shares corners with 14 Li (Li–N–Li 90 to 180°). Through its 3 N, Li2 shares edges with 3 Li, and corners with 15 Li (Li–N–Li 90 to 180°).", "Another structure of this formula, one from the Materials Project in space group P6_3/mmc, lies 8 meV per atom above the crystal.", "The relaxed crystal is itself among the listed phases, one from the Materials Project, and the Materials Project or the COD lists a sample in its space group.", "No moments survive from a start with parallel spins.", "The band gap is indirect, from A to Γ. The least direct gap lies at Γ."]}, "run_times": {"relaxation_and_ground_state": ["r²SCAN single point, 2 runs (4 atoms): 4 s (10×10×10 k-mesh) and 5 s (294 k-points, spin-polarised) on 4 vCPUs (AMD EPYC).", "r²SCAN relaxation (4 atoms, 294 k-points, 5 steps): 5 s on 4 vCPUs (AMD EPYC).", "r²SCAN single point with band energies, 2 runs (4 atoms, 294 k-points): 3 s (bands at 12 k-points) and 4 s (bands at 128 k-points) on 4 vCPUs (AMD EPYC).", "Together these used 84 vCPU-seconds."]}}